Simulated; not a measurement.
{"formula": "RbBiCrCl6", "space_group": "C2", "property": "effective masses", "method": {"name": "r²SCAN+U+rVV10 without spin–orbit coupling or phonons, as the bare bands' conductivity masses, averaged over each edge's carriers at 300 K", "program": "The DFT code and BoltzTraP2 26.3.1"}, "notes": ["A carrier's mass is the harmonic mean over directions.", "The distance to the next band is the least at one k-point, among the states within 0.1 eV of the edge.", "A density-of-states mass is that of one band with both spins which would hold as many carriers.", "Spin–orbit coupling on its heavy atoms can change the masses markedly.", "The moments are held in their order, which a real crystal may have lost at 300 K. Another order, even of nearly the same energy, can halve or double a heavy mass.", "Values are capped at 50 mₑ. A heavier mass is only rough, and the interpolation's noise can make it far too light.", "These masses can depend strongly on the U, and with the same U two codes differed by a quarter in one of our tests. Real carriers in such a crystal may hop as small polarons, which are left out.", "Coordinates of k are in the reciprocal axes of the conventional cell.", "The remaining notes are on the crystal's structure and ground state.", "In our tests on five chlorides and bromides, the gap in r²SCAN with a U was up to 1.5 eV too narrow.", "With spin–orbit coupling a gap in r²SCAN+U+rVV10 is usually too narrow, so it needn't be nearer the real one than the gap without.", "r²SCAN+U+rVV10 can choose the wrong magnetic order, or give one to a crystal that really has none."], "caution": "Some of these results are doubtful; see the notes after them.", "structure": {"cell": {"a": 6.974, "b": 11.622, "c": 6.962, "beta": 92.7}, "sites": [["Rb", "2a", 0, 0, 0], ["Bi", "2b", 0, 0.3382, 0.5], ["Cr", "2b", 0, 0.6759, 0.5], ["Cl", "4c", 0.1258, 0.5294, 0.7141], ["Cl", "4c", 0.169, 0.8205, 0.6951], ["Cl", "4c", 0.1878, 0.1971, 0.738]], "relaxed_in": "r²SCAN+U+rVV10 (U = 1 eV on Cr)", "starting_structure": "a calculated one from the Alexandria database"}, "values": {"electron_mass_mₑ": 5.0, "electron_masses_by_direction_mₑ": {"at 17° from [101]": 3.4, "along b": 5.2, "at 17° from [10−1]": 9.3}, "electron_density_of_states_mass_mₑ": 2.8, "effective_density_of_conduction_states_at_300_K_per_cm3": 1.2e+20, "conduction_bottom_at": "zone-boundary point k = (0, 1, 0.5)", "distance_to_the_next_conduction_band_of_its_spin_eV": 0.94, "distance_to_the_conduction_bottom_of_the_other_spin_eV": 0.95, "hole_mass_mₑ": 13, "hole_masses_by_direction_mₑ": {"at 18° from [10−1]": 5.1, "at 18° from [101]": 36, "along b": "over 50"}, "hole_density_of_states_mass_mₑ": 7.3, "effective_density_of_valence_states_at_300_K_per_cm3": 4.9e+20, "valence_top_at": "zone-boundary point k = (0, 0, 0.5)", "distance_to_the_next_valence_band_of_its_spin_eV": 0.84, "distance_to_the_valence_top_of_the_other_spin_eV": 1.9}, "ground_state": {"method": "r²SCAN+U+rVV10", "program": "dft", "energy_above_hull_meV_per_atom": 51, "magnetic_order": "ferromagnetic", "kind_of_order_is_decided_in_this_method": false}, "notes_on_the_results": {"notes": ["Holes, whose edge lies at the zone-boundary point k = (0, 0, 0.5): 5.06 mₑ at 18° from [10−1], 35.7 at 18° from [101] and 98 along b, with a harmonic mean of 12.7. Their density-of-states mass, that of one band with both spins which would hold as many carriers as all their valleys do, is 7.29 mₑ. At the edge's own wavevector, the next band of its spin lies 0.87 eV lower. Among the states within 0.1 eV of the edge, that vertical distance falls to about 0.84 eV. The other spin's edge lies about 1.90 eV lower.", "The gap of these bands, 1.59 eV, is well under HSE06's, 3.18, but HSE06 can overstate the gaps of such compounds, so either may be the nearer.", "The remaining notes are on the crystal's structure and ground state.", "The magnetic order is undecided, since the lowest states are too close to rank with confidence.", "The gap depends on the order: in r²SCAN+U+rVV10 and on the same k-points, another state, with opposed spins and no net moment, has a gap that is 0.11 eV wider."], "on_the_method": {"known_error": "We have no test on magnets or on bands as narrow as its electrons' and holes', whose masses depend strongly on the functional and the U, and whose real carriers often hop as small polarons."}}, "run_times": {"this_property": ["r²SCAN+U+rVV10 single point with band energies, 4 runs (9 atoms, 180 k-points, spin-polarised): from 37 s (bands at 60 k-points) to 70 s (bands at 320 k-points) on 16 vCPUs (Intel Xeon), summing to 3.6 min.", "BoltzTraP2, band interpolation and Boltzmann transport (9 atoms, 2 bands, 219 irreducible k-points): 2 s on 4 vCPUs (AMD EPYC).", "Together these used 58 vCPU-minutes."]}}